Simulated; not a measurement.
{"material": "amorphous Ge₂₀P₁₀Se₅₂Te₁₈", "nominal_atomic_percent": {"Ge": 20.0, "P": 10.0, "Se": 52.0, "Te": 18.0}, "how_its_cells_were_made": "A learned potential (a NEP) cooled 6 melts of about 100 atoms (starting temperature 1200 K) at 0.7 K/ps, under 0.3 GPa, and another, PET-MAD, annealed them. VASP, in r²SCAN+rVV10 without spin, then relaxed each glass's atoms and volume at 0 K. The melts were cooled under a load, which was chosen to bring six trial glasses near their measured densities. So fast a quench leaves more disorder than a real glass has, and the composition may really crystallise or unmix.", "cell": "Number 5 of 6. One cell's values scatter about the glass's.", "atoms_in_the_cell": {"Ge": 20, "P": 10, "Se": 52, "Te": 18}, "structure": {"method": "A learned potential's quench, last relaxed in r²SCAN+rVV10 by our DFT code.", "cubic_cell_side_angstrom": 14.622, "positions_angstrom": {"Ge": [[5.25, 13.4, 4.64], [11.63, 0.12, 11.66], [3.45, 3.37, 10.3], [9.5, 2.06, 9.35], [13.04, 0.32, 5.78], [11.6, 12.6, 3.25], [14.07, 8.56, 5.23], [14.09, 10.31, 2.08], [1.63, 0.01, 8.92], [6.53, 11.46, 12.22], [11.03, 7.88, 5.26], [2.18, 8.13, 1.16], [13.19, 14.37, 8.23], [13.04, 13.06, 14.54], [8.23, 13.95, 11.75], [3.96, 10.05, 14.15], [3.16, 0.45, 3.26], [6.79, 3.96, 1.31], [4.99, 6.27, 2.44], [3.26, 11.48, 10.77]], "P": [[9.33, 5.57, 0.05], [11.0, 3.17, 6.05], [4.52, 2.95, 13.44], [11.71, 7.9, 14.31], [3.23, 1.2, 12.9], [14.5, 3.42, 5.65], [11.49, 7.44, 8.54], [1.91, 0.96, 0.05], [13.79, 10.11, 12.75], [12.63, 8.23, 12.28]], "Se": [[3.51, 14.24, 1.05], [3.09, 8.05, 5.76], [11.82, 1.84, 4.39], [6.04, 5.97, 0.29], [14.42, 8.21, 0.99], [2.24, 2.99, 1.02], [2.59, 6.24, 2.52], [13.65, 0.15, 12.97], [12.25, 9.68, 6.27], [5.5, 2.79, 11.3], [0.65, 1.24, 5.79], [11.46, 2.31, 10.68], [9.29, 8.6, 3.87], [11.93, 11.36, 13.28], [0.37, 12.24, 1.02], [2.94, 11.91, 13.08], [0.8, 10.11, 4.05], [8.37, 4.14, 9.23], [1.76, 2.63, 11.83], [0.5, 12.96, 7.71], [6.12, 13.73, 12.79], [6.13, 12.11, 2.81], [6.34, 10.07, 14.12], [11.61, 5.58, 14.36], [6.14, 2.0, 0.1], [3.53, 13.74, 9.94], [5.28, 1.1, 4.17], [2.86, 13.16, 4.66], [5.41, 10.62, 10.31], [3.06, 5.76, 10.07], [14.07, 10.83, 10.56], [3.27, 10.15, 1.8], [3.11, 7.92, 13.59], [9.56, 12.96, 4.36], [5.63, 8.22, 3.68], [14.47, 6.92, 12.46], [7.85, 0.38, 9.67], [14.38, 1.26, 9.67], [1.01, 7.56, 6.81], [9.84, 0.17, 13.23], [12.86, 6.88, 4.08], [6.34, 12.96, 6.68], [10.16, 6.43, 6.93], [11.69, 14.21, 1.51], [10.05, 1.35, 7.13], [9.16, 3.78, 1.52], [1.45, 2.12, 3.1], [5.67, 4.23, 3.43], [13.37, 12.8, 4.82], [8.76, 11.64, 11.46], [11.75, 10.38, 2.38], [12.93, 3.61, 7.31]], "Te": [[8.72, 7.64, 11.34], [11.44, 13.04, 9.64], [8.13, 13.54, 2.31], [9.4, 8.7, 13.8], [1.62, 9.74, 9.8], [7.45, 7.25, 5.21], [3.28, 2.08, 7.9], [3.9, 10.19, 7.07], [6.49, 7.31, 8.75], [8.29, 4.67, 12.58], [14.16, 5.57, 10.24], [11.45, 5.59, 10.23], [5.19, 6.58, 11.12], [7.31, 3.42, 6.94], [6.62, 10.4, 6.37], [10.05, 9.32, 9.36], [5.38, 5.47, 7.04], [1.82, 4.34, 6.98]]}}, "density": {"method": "The volume that VASP's r²SCAN+rVV10 gave after the learned potential's quench.", "known_error": "It was about 4% under the measured density in 32 chalcogenide glasses and films.", "g_per_cm3": 4.34}, "thermal_conductivity": {"method": "Calculated by the harmonic theory of Allen and Feldman, in r²SCAN+rVV10 without spin, by our plane-wave PAW DFT code. That relaxed the cell's atoms again at its volume, to 0.003 eV/Å, and found its force constants by perturbation theory, at 300 eV and Γ. They were interpolated to 4×4×4 wavevectors, with the long-ranged forces of the Born charges. A mode's diffusivity sums its couplings to the others by the heat flux, and we gave that sum's delta function a Gaussian's standard deviation of 0.39 meV, which is four spacings of the lower half of the modes. The modes have Bose–Einstein statistics, and the structure is frozen at every temperature. Anharmonicity, the long free paths of sound waves, any electrons' heat and a film's interfaces are left out.", "known_error": "It usually reads low, and it failed its check on changes. For about 35 chalcogenide glasses and films at room temperature, it gave a median of about 0.75 of the measured value, and 0.6 to 1.15 for eight in ten. Most bulk selenides read about 0.7, as did Ge₂Sb₂Te₅, the best-measured film, while one laboratory's films and two Te-rich glasses mostly read high. It followed the changes among bulk Ge–Ga–Se glasses, but among like tellurides it did worse than assuming none. Other temperatures are unchecked, and many such glasses soften or crystallise below 600 K.", "at_300_k_w_per_m_k": 0.133, "along_x_y_and_z_at_300_k_w_per_m_k": [0.16, 0.113, 0.126], "by_temperature_w_per_m_k": {"100 K": 0.121, "150 K": 0.128, "200 K": 0.131, "250 K": 0.132, "300 K": 0.133, "400 K": 0.134, "500 K": 0.134, "600 K": 0.135}}, "dielectric_response": {"method": "Perturbation theory in r²SCAN+rVV10 by our DFT code, on one shifted k-point, with the ions' part from the harmonic modes at Γ. One soft mode can dominate that part in a cell.", "known_error": "These weren't checked against measurements, and defect levels in a quenched cell's gap can inflate them. In 99 chalcogenide cells the electronic constant was a median 6% above that of a method in VASP, and the static one 9%. In this cell, the program warned that the k-points may be too few for this response.", "electronic_dielectric_constant": 8.42, "static_dielectric_constant": 12.0, "mean_born_charges_e": {"Ge": 2.45, "P": 0.8, "Se": -1.11, "Te": 0.04}}, "run_times": ["r²SCAN+rVV10 relaxation, perturbation theory with a field and Allen–Feldman sums in our DFT code (100 atoms): 1,129 s on 16 vCPUs (AMD EPYC)."]}